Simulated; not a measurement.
{"formula": "PdPoBr2", "space_group": "P2_1/m", "property": "one free layer's structure and bands, and the energy to peel it off the crystal", "method": {"name": "r²SCAN+rVV10, with HSE06 for the gap that is marked so", "program": "dft", "known_error": "In our tests its exfoliation energies lay within the wide scatter of measurements for three crystals and 35% under the one measurement for a fourth, the gaps of 11 monolayers were on average a fifth narrower than tunnelling spectra give on a substrate (which itself narrows them), and the ionisation energies of three dichalcogenides were within 0.15 eV of the usual values on a substrate, so that with the narrow gaps their affinities came out 0.4 to 0.6 eV too large, while wide-gap BN's ionisation energy was 1.5 eV too small. Those tests were all without HSE06."}, "notes": ["X lies along the layer's a, and Y along its b.", "The layer's other figures leave out spin–orbit coupling.", "The shortest contact between the crystal's layers is Br–Br.", "The layer was relaxed with about 14 Å of vacuum between its images, keeping its symmetry, and wasn't tested for distortions or unstable vibrations. Its cell is converged to about 0.3% by its stress, with any steps made between relaxations in fixed cells.", "The space group and the ground state are the bulk crystal's, as are the sizes of the errors in the later notes, though their warnings about the method hold for the layer too.", "The remaining notes are on the crystal's structure and ground state.", "Nearly all the compounds of Po from which the hull is built are copies of like elements' compounds, so a missing competing phase is likelier than usual."], "caution": "Some of these results are doubtful; see the notes after them.", "structure": {"free_layer": {"layer_group_in_its_standard_setting": "p2_1/m11", "cell": {"a": 3.942, "b": 6.869, "gamma": 90.0}, "columns": ["element", "x", "y", "height_Å"], "atoms": [["Pd", 0.25, 0.7619, -0.183], ["Pd", 0.75, 0.2381, 0.183], ["Po", 0.25, 0.4129, -1.339], ["Po", 0.75, 0.5871, 1.339], ["Br", 0.75, 0.5018, -3.457], ["Br", 0.75, 0.9511, -1.546], ["Br", 0.25, 0.0489, 1.546], ["Br", 0.25, 0.4982, 3.457]], "relaxed_in": "r²SCAN+rVV10"}, "bulk_crystal": {"cell": {"a": 6.889, "b": 3.97, "c": 8.483, "beta": 110.74}, "sites": [["Pd", "2e", 0.2308, 0.25, 0.4799], ["Po", "2e", 0.512, 0.25, 0.3302], ["Br", "2e", 0.0294, 0.25, 0.6889], ["Br", "2e", 0.7089, 0.25, 0.9338]], "relaxed_in": "r²SCAN+rVV10", "starting_structure": "a guess, made by putting other elements into another crystal's structure, with its cell estimated from like compounds, by learned potentials and a fit to DFT's volumes"}}, "values": {"exfoliation_energy_meV_per_Å2": 19.6, "exfoliation_energy_meV_per_atom": 67, "layer_band_gap_eV": 1.28, "layer_gap_is_direct": false, "layer_least_direct_gap_eV": 1.4, "layer_valence_top_at": "a point 0.2 of the way from Γ to X", "layer_conduction_bottom_at": "a point 0.8 of the way from Γ to X", "layer_band_gap_hse06_eV": 1.59, "layer_band_gap_with_spin_orbit_eV": 1.11, "layer_ionisation_energy_eV": 6.78, "layer_electron_affinity_eV": 5.5, "layer_magnetic_order": "none", "layer_thickness_between_outermost_nuclei_Å": 6.91, "layer_strain_when_freed_percent": {"least": -0.7, "greatest": -0.3}, "layer_spacing_in_the_crystal_Å": 7.93, "shortest_contact_between_layers_Å": 3.65}, "ground_state": {"method": "r²SCAN+rVV10", "program": "dft", "energy_above_hull_meV_per_atom": 0, "magnetic_order": "none"}, "notes_on_the_results": {"notes": ["Where the edges lie is less sure than the gap, since other valleys may come close.", "In HSE06, by the DFT code, at the same positions and without spin–orbit coupling, the layer's gap is 1.59 eV, indirect by 0.19 eV. The crystal's gap in HSE06 is 0.87 eV.", "In the DFT code's r²SCAN+rVV10, the layer's gap is 1.11 eV with spin–orbit coupling and 1.28 eV without.", "The remaining notes are on the crystal's structure and ground state.", "The crystal's relaxation began in space group P-1 with 8 atoms in the primitive cell, and ended within 0.03 Å of the higher symmetry of space group P2_1/m.", "In our tests on compounds of Rh, Ir, Pd, Pt or Au with oxygen or a halogen, so narrow a gap in r²SCAN+rVV10 was typically 45 to 65% narrower than HSE06's, which may itself be too wide."]}, "run_times": {"this_property": ["r²SCAN+rVV10 single point, 3 runs (8 atoms, 200 k-points): 19 to 36 s each on 16 vCPUs (Intel Xeon), summing to 79 s.", "r²SCAN+rVV10 single point, 3 runs (8 atoms, cell with vacuum): from 48 s (15 k-points) to 81 s (40 k-points) on 4 vCPUs (Intel Xeon), summing to 3.1 min.", "r²SCAN+rVV10 relaxation in a fixed cell, 4 runs (8 atoms, 40 k-points, cell with vacuum): from 44 s to 96 s (both of those: 5 steps) on 16 vCPUs, summing to 4.8 min.", "r²SCAN+rVV10 single point with band energies, 4 runs (8 atoms): from 20 s (24 k-points, bands at 31 k-points, cell with vacuum) to 28 s (24 k-points, bands at 61 k-points, cell with vacuum) on 16 vCPUs (Intel Xeon), summing to 1.7 min.", "HSE06 single point with band energies (8 atoms, 30 k-points, bands at 4 k-points): 62 s on 32 vCPUs (Intel Xeon).", "HSE06 single point with band energies (8 atoms, 72 k-points, bands at 7 k-points): 57 s on 16 vCPUs (Intel Xeon).", "HSE06 single point (8 atoms, 72 k-points): 91 s on 16 vCPUs (Intel Xeon).", "r²SCAN+rVV10+SOC single point with band energies, 2 runs (8 atoms, 15 k-points, cell with vacuum): 1.7 min (bands at 16 k-points) and 3.7 min (with a search for the band edges over many further k-points) on 16 vCPUs (Intel Xeon).", "Together these used 4.9 vCPU-hours."]}}